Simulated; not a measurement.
{"formula": "Sc2P3N7", "space_group": "P-42_1m", "property": "Seebeck coefficient against doping and temperature", "of": {"carriers": "holes"}, "method": {"name": "Boltzmann equation at a constant relaxation time, on HSE06's bands with spin–orbit coupling, as our own script fitted them to its levels and r²SCAN's", "program": "The DFT code and BoltzTraP2 26.3.1", "known_error": "In our only tests with gaps over 1 eV in r²SCAN, on three oxides and TiCoSb, whose gaps reach 2.2 eV, it fell short of all 14 measured coefficients, typically by a third."}, "notes": ["BoltzTraP2 interpolated the bands from 121 k-points that symmetry leaves distinct, and misses further points near the edges by about 3 meV.", "Each mass is that of one parabolic band with as many holes and the same conductivity or Seebeck coefficient.", "The values without an axis are for grains of all orientations side by side.", "While one sign of carrier conducts, the coefficient depends on how the relaxation time changes with energy, and not on its length. The second set of values has scattering in proportion to the density of states, which in doped crystals missed measurements by more, nearly always falling short, and sometimes had the wrong sign.", "Doping only moves the Fermi level in the static crystal's bands, which is crude at 10²¹ per cm³. Phonon drag and polarons are left out, and whether the crystal can be so doped or so heated isn't calculated.", "The remaining notes are on the crystal's structure and ground state.", "The gap in r²SCAN is typically 20 to 30% too narrow, by our tests."], "caution": "Some of these results are doubtful; see the notes after them.", "values": {"net_doping_per_cm3": [1e+18, 1e+19, 1e+20, 1e+21], "seebeck_coefficient_microvolt_per_K": {"300 K": [651, 453, 257, 95], "600 K": [744, 546, 349, 167], "900 K": [796, 598, 400, 209]}, "seebeck_coefficient_with_scattering_by_density_of_states_microvolt_per_K": {"300 K": [607, 408, 213, 45], "600 K": [685, 487, 290, 108], "900 K": [742, 543, 346, 160]}, "seebeck_coefficient_by_axis_microvolt_per_K": {"a": {"300 K": [657, 459, 264, 102], "600 K": [756, 557, 361, 179], "900 K": [807, 609, 411, 220]}, "c": {"300 K": [643, 444, 249, 85], "600 K": [725, 527, 330, 145], "900 K": [775, 576, 379, 188]}}, "conductivity_over_relaxation_time_1e18_per_ohm_m_s": {"300 K": [0.016, 0.16, 1.6, 14], "600 K": [0.013, 0.13, 1.3, 12], "900 K": [0.011, 0.11, 1.1, 10]}, "conductivity_over_relaxation_time_by_axis_1e18_per_ohm_m_s": {"a": {"300 K": [0.014, 0.14, 1.4, 12], "600 K": [0.012, 0.12, 1.2, 11], "900 K": [0.011, 0.11, 1.1, 10]}, "c": {"300 K": [0.021, 0.21, 2.0, 16], "600 K": [0.015, 0.15, 1.5, 13], "900 K": [0.011, 0.11, 1.1, 10]}}, "fermi_level_below_the_valence_band_top_eV": {"300 K": [-0.14, -0.08, -0.01, 0.09], "600 K": [-0.33, -0.21, -0.09, 0.05], "900 K": [-0.55, -0.37, -0.19, 0.01]}, "conductivity_mass_in_electron_masses": {"300 K": [1.7, 1.7, 1.7, 2.1], "600 K": [2.1, 2.1, 2.2, 2.4], "900 K": [2.6, 2.6, 2.6, 2.8]}, "seebeck_mass_in_electron_masses": {"300 K": [3.4, 3.4, 3.4, 3.4], "600 K": [3.5, 3.5, 3.5, 3.6], "900 K": [3.5, 3.5, 3.5, 3.5]}, "highest_power_factor_over_relaxation_time_1e10_W_per_m_K2_s": {"300 K": 14, "600 K": 33, "900 K": 44}, "doping_at_that_power_factor_per_cm3": {"300 K": 4e+20, "600 K": 1e+21, "900 K": 1e+21}, "seebeck_coefficient_at_that_power_factor_microvolt_per_K": {"300 K": 150, "600 K": 167, "900 K": 209}, "gap_of_these_bands_eV": 4.18}, "structure": {"cell": {"a": 7.218, "c": 4.793}, "sites": [["Sc", "4e", 0.1567, 0.6567, 0.4794], ["P", "2a", 0, 0, 0], ["P", "4e", 0.3562, 0.8562, 0.0384], ["N", "2c", 0, 0.5, 0.8105], ["N", "4e", 0.359, 0.859, 0.7095], ["N", "8f", 0.0901, 0.1597, 0.801]], "relaxed_in": "r²SCAN", "starting_structure": "a guess, made by putting other elements into another crystal's structure, and relaxing or resizing it with learned potentials"}, "ground_state": {"method": "r²SCAN", "program": "dft", "energy_above_hull_meV_per_atom": 0, "magnetic_order": "none"}, "notes_on_the_results": {"notes": ["The bands are r²SCAN's, corrected by a fit to HSE06's own levels at 37 k-points. Near the edges the fit misses a point that is left out of it by about 3 meV, on average.", "The bands have a gap of 4.18 eV, against a gap of 3.21 eV in r²SCAN with spin–orbit coupling.", "Within 0.3 eV of their top, the valence bands have maxima at A (one valley, shared by 2 bands). Valleys with a barrier of under 15 meV between them count as one.", "The highest power factor is sought among the dopings of 10¹⁷ to 10²¹ per cm³ that give the coefficient the carriers' own sign, and leave the Fermi level within 0.5 eV of the gap. At 600 and 900 K it is still rising at one of those limits."]}, "run_times": {"this_property": ["r²SCAN+SOC single point with band energies, 7 runs (24 atoms, 48 k-points): from 8 s (bands at 8 k-points) to 50 s (bands at 26 k-points) on 16 vCPUs, summing to 2.9 min.", "Gaussian-process model of a hybrid's correction to the bands, 3 runs: 1 to 2 s each on 4 vCPUs (AMD EPYC), summing to 5 s.", "HSE06+SOC single point with band energies, 2 runs (24 atoms, 16 k-points, light settings): 4.2 min (bands at 12 k-points) and 5.2 min (bands at 18 k-points) on 16 vCPUs (Intel Xeon).", "BoltzTraP2, band interpolation and Boltzmann transport (24 atoms, 28 bands, 121 irreducible k-points): 6 s on 4 vCPUs (AMD EPYC).", "BoltzTraP2, band interpolation and search for valleys (24 atoms, 28 bands, 121 irreducible k-points): 2 s on 4 vCPUs (AMD EPYC).", "Together these used 3.3 vCPU-hours."]}}